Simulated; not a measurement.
{"formula": "Y2RhPtIn4", "space_group": "Amm2", "property": "plasma frequency and Fermi velocity", "method": {"name": "r²SCAN", "program": "The DFT code and BoltzTraP2 26.3.1", "known_error": "In our tests on 28 metals, its plasma frequencies missed the measured ones by 13% in the median and were mostly too high, most of all in the magnets Fe and FeSn, at 1.7 and 2.6 times the measured."}, "notes": ["BoltzTraP2 interpolated the bands from 505 irreducible k-points. The sums over the Fermi surface are at 300 K, without spin–orbit coupling. The plasma frequency is Drude's, unscreened. All electrons are taken to have one mean free path λ, which isn't calculated. Correlations that make electrons heavier are left out."], "structure": {"cell": {"a": 7.652, "b": 4.403, "c": 10.384}, "sites": [["Y", "2a", 0, 0, 0], ["Y", "2b", 0.5, 0, 0.1423], ["Rh", "2a", 0, 0, 0.2824], ["Pt", "2b", 0.5, 0, 0.8553], ["In", "4c", 0.1975, 0, 0.7105], ["In", "4c", 0.2973, 0, 0.4287]], "relaxed_in": "r²SCAN", "starting_structure": "a calculated one from the Open Quantum Materials Database"}, "values": {"plasma_frequency_eV": 4.02, "rms_fermi_velocity_1e5_m_per_s": 5.1, "resistivity_times_mean_free_path_1e-16_ohm_m2": 16.5, "lowest_plasma_frequency_eV": 3.77, "highest_plasma_frequency_eV": 4.3, "resistivity_times_mean_free_path_along_best_axis_1e-16_ohm_m2": 15.3, "resistivity_times_mean_free_path_along_worst_axis_1e-16_ohm_m2": 17.3}, "ground_state": {"method": "r²SCAN", "program": "dft", "energy_above_hull_meV_per_atom": 17, "magnetic_order": "none"}, "notes_on_the_results": {"notes": ["The plasma frequency is 4.30 eV along b, 3.97 along c and 3.77 along a, with a root mean square of 4.02. On their own k-mesh, these sums have 0.52 states per eV and atom at the Fermi level.", "The resistivity times λ is 15.3 × 10⁻¹⁶ Ω m² along b, 17.0 along c and 17.3 along a, with a harmonic mean of 16.5."]}, "run_times": {"this_property": ["r²SCAN single point with band energies (8 atoms, 300 k-points, bands at 90 k-points): 16 s on 4 vCPUs (AMD EPYC).", "r²SCAN single point with band energies, 4 runs (8 atoms, 300 k-points): from 16 s (bands at 228 k-points) to 26 s (bands at 320 k-points) on 16 vCPUs (AMD EPYC), summing to 90 s.", "BoltzTraP2, band interpolation and Boltzmann transport, 3 runs (8 atoms, 5 bands): from 6 s (90 irreducible k-points) to 9 s (505 irreducible k-points) on 4 vCPUs (AMD EPYC), summing to 22 s.", "Together these used 27 vCPU-minutes."]}}